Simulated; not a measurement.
{"formula": "NiRu3Rh2", "space_group": "P-1", "property": "plasma frequency and Fermi velocity", "method": {"name": "r²SCAN", "program": "The DFT code and BoltzTraP2 26.3.1", "known_error": "In our tests on 28 metals, its plasma frequencies missed the measured ones by 13% in the median and were mostly too high, most of all in the magnets Fe and FeSn, at 1.7 and 2.6 times the measured."}, "notes": ["The sums over the Fermi surface are at 300 K, without spin–orbit coupling. The plasma frequency is Drude's, unscreened. All electrons are taken to have one mean free path λ, which isn't calculated. Correlations that make electrons heavier are left out.", "These are the figures of the magnetic order that is given, and can change much with that order."], "caution": "Some of these results are doubtful; see the notes after them.", "values": {"plasma_frequency_eV": 3.64, "rms_fermi_velocity_1e5_m_per_s": 2.47, "resistivity_times_mean_free_path_1e-16_ohm_m2": 10.3, "lowest_plasma_frequency_eV": 3.4, "highest_plasma_frequency_eV": 3.91, "resistivity_times_mean_free_path_along_best_axis_1e-16_ohm_m2": 8.72, "resistivity_times_mean_free_path_along_worst_axis_1e-16_ohm_m2": 11.9, "spin_polarisation_of_current_percent": -11}, "structure": {"cell": {"a": 4.631, "b": 5.027, "c": 6.816, "alpha": 83.46, "beta": 89.94, "gamma": 89.95}, "sites": [["Ni", "2i", 0.0846, 0.4143, 0.335], ["Ru", "2i", 0.0829, 0.7538, 0.9981], ["Ru", "2i", 0.4129, 0.0812, 0.1661], ["Ru", "2i", 0.4129, 0.7482, 0.5024], ["Rh", "2i", 0.0811, 0.0883, 0.6639], ["Rh", "2i", 0.4191, 0.4199, 0.8317]], "relaxed_in": "r²SCAN", "starting_structure": "a calculated one from the Alexandria database"}, "ground_state": {"method": "r²SCAN", "program": "dft", "energy_above_hull_meV_per_atom": 70, "magnetic_order": "ferromagnetic", "kind_of_order_is_decided_in_this_method": false}, "notes_on_the_results": {"notes": ["The plasma frequency is 3.91 eV at 5° from [011], 3.58 at 13° from [11−1] and 3.40 at 26° from [1−10], with a root mean square of 3.64.", "The resistivity times λ is 8.72 × 10⁻¹⁶ Ω m² at 6° from [011], 10.8 at 9° from [11−1] and 11.9 at 30° from [1−10], with a harmonic mean of 10.3.", "The mean plasma frequency is 2.42 eV for the majority spin and 2.72 eV for the minority spin, which add in squares. In these sums the two spins have 0.56 and 0.53 states per eV and atom, with root-mean-square velocities of 2.30 and 2.65 × 10⁵ m/s. With one relaxation time, the current's spin polarisation is 11%, in favour of the minority spin.", "A check of the slopes at some points suggests that the interpolation makes the plasma frequency about 4% too low.", "The remaining notes are on the crystal's structure and ground state.", "The magnetic order is undecided, since the lowest states are too close to rank with confidence. DFT often gives a metal weak moments that the real one lacks, so this one's may not be real."]}, "run_times": {"this_property": ["r²SCAN single point with band energies, 63 runs (12 atoms, 540 k-points, spin-polarised): from 33 s (bands at 360 k-points) to 2.4 min (bands at 392 k-points) on 16 vCPUs, summing to 86 min.", "BoltzTraP2, band interpolation and Boltzmann transport, 3 runs (12 atoms): from 8 s (24 bands, 226 irreducible k-points) to 20 s (25 bands, 1,802 irreducible k-points) on 4 vCPUs (Intel Xeon), summing to 36 s.", "BoltzTraP2, band interpolation and Boltzmann transport, 2 runs (12 atoms, 25 bands): 57 s (5,100 irreducible k-points) and 9.6 min (14,802 irreducible k-points) on 32 vCPUs (AMD EPYC).", "Together these used 29 vCPU-hours."]}}